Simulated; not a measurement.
{"formula": "MgSO4", "space_group": "Pnma", "property": "point defect", "of": {"defect": "C on O's site", "site": ["O", "8d", 0.1249, 0.0674, 0.3367]}, "method": {"name": "HSE06 supercell at one k-point, with the atoms held where r²SCAN left them after a search in PBEsol, and corrected for its size", "program": "VASP 6.6.1, with our DFT code for the band gap and the permittivities, and pydefect 0.10.1 for the correction", "known_error": "Only two deep acceptors' levels were checked, which were 0.06 and 0.13 eV deeper than measured; it binds localised holes less deeply than our study in r²SCAN, by up to 2 eV in the widest gaps."}, "notes": ["VASP then ran HSE06 on six of the defect's structures and on the perfect cell, with the atoms held. Those are the states that were stable in r²SCAN or might become so, and the hybrid hasn't tested any other charge. The valence-band top is the perfect cell's highest level, moved by r²SCAN's step from its k-point to the true top, and the gap of 7.8 eV is HSE06's by our DFT code.", "Only the nearest neighbours are listed, so longer bonds may be left out.", "The remaining notes are on the crystal's structure and ground state.", "The gap in r²SCAN is typically 20 to 30% too narrow, by our tests."], "caution": "Some of these results are doubtful; see the notes after them.", "values": {"host_band_gap_eV": 7.84, "stable_charges": [2, 1, 0, -1, -2], "transition_levels": [{"charges": "+2/+1", "above_valence_band_eV": 2.64, "below_conduction_band_eV": 5.21}, {"charges": "+1/0", "above_valence_band_eV": 3.4, "below_conduction_band_eV": 4.44}, {"charges": "0/-1", "above_valence_band_eV": 4.64, "below_conduction_band_eV": 3.2}, {"charges": "-1/-2", "above_valence_band_eV": 5.0, "below_conduction_band_eV": 2.84}]}, "structure": {"cell": {"a": 8.611, "b": 6.66, "c": 4.756}, "sites": [["Mg", "4a", 0, 0, 0], ["S", "4c", 0.1788, 0.25, 0.476], ["O", "4c", 0.1244, 0.25, 0.7728], ["O", "4c", 0.3529, 0.25, 0.4613], ["O", "8d", 0.1249, 0.0674, 0.3367]], "relaxed_in": "r²SCAN", "starting_structure": "a measured one from the Crystallography Open Database"}, "ground_state": {"method": "r²SCAN", "program": "our DFT code", "energy_above_hull_meV_per_atom": 5, "magnetic_order": "none"}, "notes_on_the_results": {"notes": ["Charges from +2 to −2 were calculated, in a supercell of 96 atoms whose images lie 10.9 Å apart. There, at one mean-value k-point, away from Γ, VASP relaxed 18 defect structures with PBEsol, and then, with r²SCAN, the best at each charge that the defect held. A relaxation stops, often at its first step in the second functional, once it is predicted to gain under 4 meV more in the first or 8 meV in the second, and that gain is counted. One that runs out of steps may have up to 50 meV left. The size correction (after Kumagai and Oba) uses a static permittivity of 6.6 to 9.5 by axis. Of three sites it is on the one that is lowest at a charge of −2, by 0.32 and 0.63 eV in PBEsol. Its other charges were started only there, and on another site its levels may differ.", "As the Fermi level rises through the gap, the defect's charge goes from +2 to +1, then 0, then −1, then −2. (+2/+1) lies 2.64 eV above the valence-band top and 5.21 eV below the conduction-band bottom. (+1/0) lies 3.40 eV above the valence-band top and 4.44 eV below the conduction-band bottom. (0/−1) lies 4.64 eV above the valence-band top and 3.20 eV below the conduction-band bottom. (−1/−2) lies 5.00 eV above the valence-band top and 2.84 eV below the conduction-band bottom.", "Counting from the valence-band top, the study from r²SCAN's energies, in the same gap, has (+2/+1) at 2.51 eV; (+1/0) at 3.48 eV; (0/−1) unsettled at 4.22 eV; (−1/−2) at 5.45 eV. That study's energy at a charge of −1 isn't plain r²SCAN's, whose self-interaction tends to spread a carrier. The trapped hole's energy is taken from its orbital, as calculated in the same structure without that carrier.", "At a charge of −2, it has 1 S at 1.55 Å and 1 Mg at 2.08 Å, where O had 1 S at 1.46 Å and 1 Mg at 1.98 Å, and lies 0.3 Å off the site, and 2 Mg atoms have moved 0.9 Å towards the defect's site. At a charge of −1, with one unpaired electron and 58% of the atoms' spin on one C, it has 1 O at 1.35 Å, where O had 1 S at 1.46 Å and 1 Mg at 1.98 Å (of which 1 Mg is now 2.21 Å away and 1 S is now 1.72 Å away), and lies 0.6 Å off the site, and one Mg atom has moved 1.1 Å towards the defect's site. At a charge of 0, it has 1 O at 1.24 Å, where O had 1 S at 1.46 Å and 1 Mg at 1.98 Å (of which 1 Mg is now 2.25 Å away and 1 S is now 1.88 Å away), and lies 0.6 Å off the site, and one S atom has moved 1.1 Å off its site. At a charge of +1, with one unpaired electron and 94% of the atoms' spin on one S, three O and one C, it has 1 O at 1.17 Å, where O had 1 S at 1.46 Å and 1 Mg at 1.98 Å (of which 1 Mg is now 2.32 Å away and 1 S is now 2.18 Å away), and lies 0.8 Å off the site, and one S atom has moved 1.2 Å off its site. At a charge of +2, it has 1 O at 1.14 Å, where O had 1 S at 1.46 Å and 1 Mg at 1.98 Å (of which 1 Mg is now 2.46 Å away and 1 S is now 2.80 Å away), and lies 1.0 Å off the site, and one S atom has moved 1.6 Å off its site.", "At a charge of +2, HSE06 leaves a force of 0.8 eV/Å, net of any in the perfect cell, on an atom, so that state might gain up to some tenths of an eV by relaxing. With self-interaction taken out, the study in r²SCAN traps a hole 5.45 eV from the valence-band top, at a charge of −1. Methods can differ by half an eV or more on such a carrier, even on one structure.", "HSE06 often makes so wide a gap too narrow, by a few tenths of an eV or, in the widest, by over 2 eV, so levels may lie further from one edge or both than is given, and one just inside the true gap may be missed.", "The remaining notes are on the crystal's structure and ground state.", "The crystal lies 5 meV per atom above another structure of this formula, a measured one (COD 2300128) in space group Cmcm."]}, "run_times": {"this_property": ["Our DFT code, r²SCAN single point (24 atoms, 36 k-points): 7 s on 4 vCPUs (Intel Xeon).", "Our DFT code, HSE06 single point with band energies (24 atoms, 24 k-points, bands at 2 k-points): 49 s on 16 vCPUs (Intel Xeon).", "Our DFT code, r²SCAN single point with band energies (24 atoms, 90 k-points, bands at 4 k-points): 18 s on 4 vCPUs (Intel Xeon).", "Our DFT code, r²SCAN DFPT Γ-point phonons, permittivity and Born charges with their ground state (24 atoms, 36 k-points, further k-points of its own for the field's response): 1.9 min on 4 vCPUs (Intel Xeon 6975P-C).", "pydefect, finite-size charge corrections, 32 runs: 1 to 4 s each on 4 vCPUs (AMD EPYC), summing to 76 s.", "Its runs, timed or not, include those on the perfect crystal, and the semilocal search for the defect's structures."]}}